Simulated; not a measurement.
{"formula": "TlBiTe2", "space_group": "R-3m", "property": "relaxed structure and ground state", "method": {"name": "vdW-DF2", "program": "VASP 6.6.1", "in_general": "The crystal is relaxed with density functional theory in VASP, a plane-wave PAW code, using vdW-DF2, a nonlocal van der Waals functional, with spin. DFT starts from a learned potential's guess (PET-MAD or PET-OMat) where that lies near the starting structure, and from the starting structure too where the guess goes far. A few collinear magnetic orders are tried wherever a moment survives, and the relaxation keeps the starting symmetry unless such an order lowers it. All this is at 0 K, for perfectly ordered crystals, without zero-point energy, spin–orbit coupling or a Hubbard U. VASP gives the energies, forces and stresses, and our own optimiser moves the atoms and the cell, with the stress corrected for the finite cutoff.", "caveats": ["Spin–orbit coupling, which is left out, may narrow or close this gap. In our tests on 266 insulators with bismuth, pooled over methods from PBE and r²SCAN to hybrids and G₀W₀, it took 0.45 eV off the gap in the median, and up to 1.7."]}, "structure": {"cell": {"a": 4.748, "c": 24.797}, "sites": [["Tl", "3a", 0, 0, 0], ["Bi", "3b", 0, 0, 0.5], ["Te", "6c", 0, 0, 0.2401]], "relaxed_in": "vdW-DF2", "starting_structure": "a calculated one from the Materials Project", "before_relaxation": {"space_group": "R-3m", "cell": {"a": 4.553, "c": 23.891}, "sites": [["Tl", "3a", 0, 0, 0], ["Bi", "3b", 0, 0, 0.5], ["Te", "6c", 0, 0, 0.2407]]}}, "values": {"volume_Å3_per_atom": 40.35, "density_g_per_cm3": 6.88, "formation_energy_eV_per_atom": -0.329, "band_gap_eV": 0.5, "least_direct_gap_eV": 0.57, "magnetic_order": "none"}, "measured": ["Measured at an unlisted temperature: a = 4.527 Å and c = 23.118 Å (Hockings and White, Acta Crystallographica 14, 328, 1961; COD 2310403). The relaxed volume is 18.0% larger. Only the cell is compared, since that entry's coordinates are uncertain."], "notes_on_the_results": {"notes": ["Relaxed TlBiTe₂: space group R-3m, 4 atoms in the primitive cell, 40.35 Å³ per atom, 6.88 g/cm³", "Neighbours: Tl has 6 Te at 3.59 Å [TlTe₆ octahedron, angles 83 to 97°]. Bi has 6 Te at 3.29 Å [BiTe₆ octahedron]. Te has 3 Bi at 3.29 Å and 3 Tl at 3.59 Å.", "Formation energy: −0.329 eV per atom, from hcp Tl (space group P6_3/mmc), rhombohedral Bi (space group R-3m) and trigonal Te (space group P3_121).", "Magnetism: no moments survive from a start with parallel spins.", "Band gap (vdW-DF2): 0.50 eV, indirect, from a point near k = (0.12, 0, 1.12) to Γ. The least direct gap is 0.57 eV, at Γ. Spin–orbit coupling, which is left out, may narrow or close this gap. In our tests on 266 insulators with bismuth, pooled over methods from PBE and r²SCAN to hybrids and G₀W₀, it took 0.45 eV off the gap in the median, and up to 1.7. Here k is in the reciprocal axes of the conventional cell."]}, "run_times": {"this_calculation": ["VASP, vdW-DF2 single point (4 atoms, 32 k-points, spin-polarised, light settings): 24 s on 16 vCPUs (Intel Xeon).", "The learned potential PET-OMat, finite-difference Hessian to precondition DFT's relaxation, 2 runs (4 atoms): 10 to 12 s each on 4 vCPUs (Intel Xeon).", "VASP, vdW-DF2 relaxation, 2 runs (4 atoms): 91 s (64 k-points, 4 steps) and 2.1 min (196 k-points, 3 steps) on 16 vCPUs (Intel Xeon).", "VASP, vdW-DF2 single point with band energies (4 atoms, 196 k-points, bands at 156 k-points): 94 s on 16 vCPUs (AMD EPYC).", "Together these used 90 vCPU-minutes."]}}